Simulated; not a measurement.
{"formula": "CdZnSe2", "space_group": "Pmn2_1", "property": "point defect", "of": {"defect": "Se vacancy", "site": ["Se", "2a", 0, 0.1042, 0.6106]}, "method": {"name": "DD-RSH-CAM supercell at one k-point, with the atoms held where r²SCAN+rVV10 left them after a search in PBEsol, and corrected for its size", "program": "VASP 6.6.1, with our DFT code for the band gap and the permittivities, and pydefect 0.10.1 for the correction", "known_error": "Seven anion vacancies' levels were 0.2 eV from measured ones on average."}, "notes": ["Charges from +2 to −2 were calculated, in a supercell of 48 atoms whose images lie 9.9 Å apart. There, at one mean-value k-point, away from Γ, VASP relaxed 14 defect structures with PBEsol, and then, with r²SCAN+rVV10, the best at each charge that the defect held. A relaxation stops, often at its first step in the second functional, once it is predicted to gain under 4 meV more in the first or 8 meV in the second, and that gain is counted. One that runs out of steps may have up to 50 meV left. The size correction (after Kumagai and Oba) uses a static permittivity of 9.4 to 9.8 by axis. Of two sites it is on the one that is lowest at a charge of +2, by 0.21 eV in PBEsol. Its other charges were started only there, and on another site its levels may differ.", "The remaining notes are on the crystal's structure and ground state.", "The gap in r²SCAN+rVV10 is typically 20 to 30% too narrow, by our tests."], "caution": "Some of these results are doubtful; see the notes after them.", "values": {"host_band_gap_eV": 2.41, "stable_charges": [2, 0], "transition_levels": [{"charges": "+2/0", "above_valence_band_eV": 1.01, "below_conduction_band_eV": 1.39}]}, "structure": {"cell": {"a": 4.119, "b": 7.26, "c": 6.751}, "sites": [["Cd", "2a", 0, 0.0935, 0], ["Zn", "2a", 0, 0.4228, 0.4973], ["Se", "2a", 0, 0.1042, 0.6106], ["Se", "2a", 0, 0.4351, 0.1325]], "relaxed_in": "r²SCAN+rVV10", "starting_structure": "a calculated one from the Alexandria database"}, "ground_state": {"method": "r²SCAN+rVV10", "program": "our DFT code", "energy_above_hull_meV_per_atom": 17, "magnetic_order": "none"}, "notes_on_the_results": {"notes": ["VASP then ran DD-RSH-CAM on five of the defect's structures and on the perfect cell, with the atoms held. Those are the states that were stable in r²SCAN or might become so, and the hybrid hasn't tested any other charge. The valence-band top is the perfect cell's highest level, moved by r²SCAN's step from its k-point to the true top, and the gap of 2.4 eV is DD-RSH-CAM's by our DFT code. DD-RSH-CAM's share of exact exchange falls from 100% at short range to 16% at long range, which is the inverse of the crystal's electronic permittivity, and is half way between at 0.4 Å.", "As the Fermi level rises through the gap, the defect's charge goes from +2 to 0. (+2/0) lies 1.01 eV above the valence-band top and 1.39 eV below the conduction-band bottom. It takes more than one electron at once (negative U), and there the charge +1 lies 0.46 eV higher. No negative state was found to be stable in the gap (though the crossing (0/−1) lies only 0.42 eV inside the conduction band).", "Counting from the valence-band top, the study from r²SCAN+rVV10's energies, in HSE06's gap of 1.8 eV, has (+2/0) at 0.52 eV. That puts (+2/0) 1.33 eV below HSE06's conduction-band bottom.", "At a charge of +2, its nearest Zn (at first 2.44 Å away) moves about 0.55 Å outwards, and its 3 nearest Cd (at first 2.62 Å away) move about 0.55 Å outwards. At a charge of 0, its nearest Zn (at first 2.44 Å away) moves about 0.5 Å outwards, and its 3 nearest Cd (at first 2.62 Å away) move about 0.65 Å inwards.", "At a charge of −1, DD-RSH-CAM leaves a force of 0.9 eV/Å, net of any in the perfect cell, on an atom of a localised state that misses being stable by 0.42 eV, so that state might gain up to some tenths of an eV by relaxing.", "The remaining notes are on the crystal's structure and ground state.", "Another structure of this formula, one built by analogy in space group I-42d, lies 13 meV per atom below the crystal."]}, "run_times": {"this_property": ["Our DFT code, r²SCAN DFPT permittivity and Born charges with their ground state (8 atoms, 128 k-points, further k-points of its own for the field's response): 1.7 min on 16 vCPUs (AMD EPYC).", "Our DFT code, RPA@r²SCAN dielectric matrix at one q-point with its ground state (8 atoms, 2 k-points, 842 empty bands, 150 eV screening cutoff): 16 s on 16 vCPUs (AMD EPYC).", "Our DFT code, DD-RSH-CAM single point (8 atoms, 108 k-points): 2.4 min on 16 vCPUs (AMD EPYC).", "Our DFT code, r²SCAN single point, 2 runs (8 atoms): 6 s (54 k-points) and 13 s (180 k-points) on 4 vCPUs (AMD EPYC).", "Our DFT code, r²SCAN single point with band energies, 3 runs (8 atoms): from 7 s (54 k-points, bands at 4 k-points) to 16 s (108 k-points, bands at 4 k-points) on 4 vCPUs (AMD EPYC), summing to 36 s.", "Our DFT code, HSE06 single point (8 atoms, 108 k-points): 83 s on 16 vCPUs (AMD EPYC).", "Our DFT code, r²SCAN DFPT Γ-point phonons, permittivity and Born charges with their ground state (8 atoms, 128 k-points, further k-points of its own for the field's response): 2.5 min on 16 vCPUs (AMD EPYC).", "pydefect, finite-size charge corrections, 19 runs: 2 s each on 4 vCPUs, summing to 38 s.", "Its runs, timed or not, include those on the perfect crystal, and the semilocal search for the defect's structures."]}}